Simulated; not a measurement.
{"formula": "TiFeNiGa", "space_group": "F-43m", "property": "optical response and colour of a metal", "method": {"name": "r²SCAN", "program": "dft", "known_error": "In our tests on 21 metals, its reflectance near 633 nm missed the measured one by 4 percentage points in the median, but by 19 to 28 in copper, TiN and AuAl₂, and in an earlier test by 38 in VN."}, "notes": ["The spectrum is that of independent particles, without local fields or spin–orbit coupling. The free electrons' damping isn't calculated, but taken as 0.1 eV. The transitions between bands are smeared by 0.1 eV, and their lifetimes, which would smooth peaks and dips, are left out.", "A reflectance is a flat surface's at normal incidence, and the colour is that of its mirror reflection in daylight. They and ε are means over polarisations. The film is free-standing and has that mean ε, and the sunlight is AM1.5G. The sphere is far smaller than the wavelength, and a value for a range is a mean over photon energy. The dip is the lowest clear local minimum from 390 to 750 nm, and its place is only rough.", "These are the figures of the magnetic order that is given, and can change much with that order. The plasma energy and colour can be far off if the moments are false. Its magnetic order, with its orbitals, has less symmetry than the structure, and so adds to any difference between polarisations. Domains, or warmth, would average that part out.", "The lowest plasmon is taken as the first energy at which ε₁ rises through zero with an ε₂ under 2, or under 5 if that zero is sharp. The strongest peak of energy loss can lie far higher. Over 8 eV ε₁ often grazes zero, so the plasmon can be many eV wide, and another zero could have counted. Its energy hasn't been tested against measurement.", "The remaining notes are on the crystal's structure and ground state.", "r²SCAN puts the magnetic metals Cr, Fe and Co too low in energy beside many of their compounds, so one that has been made can seem unstable, most of all where that element is among its competing phases.", "r²SCAN can give a metal moments that are too large, or that the real one lacks, and can choose the wrong order."], "values": {"unscreened_plasma_energy_of_free_electrons_eV": 3.27, "lowest_plasmon_eV": 16.08, "interband_onset_eV": null, "reflectance_percent": {"450 nm": 50, "550 nm": 50, "633 nm": 49, "650 nm": 50}, "permittivity_at_633_nm": {"ε1": 7.6, "ε2": 20}, "dip_in_reflectance": {"wavelength_nm": 740, "reflectance_percent": 48}, "interband_ε2": {"0.5 eV": 61, "0.75 eV": 41, "1 eV": 31, "1.25 eV": 21, "1.5 eV": 21, "2 eV": 19, "3 eV": 23, "5 eV": 9.3}, "colour_CIELAB": {"L*": 76, "a*": 0, "b*": 0, "C*": 0}, "sunlight_absorbed_by_an_opaque_piece_percent": 47, "daylight_through_a_10_nm_film_percent": 22, "width_of_hyperbolic_range_eV": null, "absorption_of_a_small_sphere_in_water_um2_per_um3": {"400 to 700 nm": 10, "700 to 1350 nm": 5.4}, "mean_interband_ε2_from_800_to_2500_nm": 32}, "structure": {"cell": {"a": 5.849}, "sites": [["Ti", "4a", 0, 0, 0], ["Fe", "4c", 0.25, 0.25, 0.25], ["Ni", "4d", 0.75, 0.75, 0.75], ["Ga", "4b", 0.5, 0.5, 0.5]], "relaxed_in": "r²SCAN", "starting_structure": "a calculated one from the Open Quantum Materials Database"}, "ground_state": {"method": "r²SCAN", "program": "dft", "energy_above_hull_meV_per_atom": 30, "magnetic_order": "antiferromagnetic"}, "notes_on_the_results": {"notes": ["The free electrons' plasma energy is 3.27 eV (3.3 at 6° from b, 3.3 at 6° from a and 3.2 along c). The mean ε₁ first rises through zero at 1.16 eV, but with an ε₂ of 25 that is too damped to count as a plasmon. The lowest zero that is sharp, or has little loss, is the plasmon at 16.08 eV.", "The mean ε₂ of the transitions between bands is already over 1 at 0.3 eV, the lowest energy that is looked at, so no onset is given. A clear window, in which it stays under 1 just above the plasmon, is looked for only where the plasmon lies under 5 eV.", "At 633 nm, depending on the polarisation, the reflectance runs from 48 to 52%, a contrast of 4 points.", "The absorption of a small sphere of it in water has no strong, clear peak between 0.5 and 5 eV, but rises to 57 μm² per μm³ by 5 eV. The sphere's plasmon needs ε₁ near −3.5 and a small ε₂.", "From 1.02 eV to 1.22 eV, ε₁ is negative for one polarisation and positive for another, and that is the widest of several such stretches. But to count as hyperbolic it has to be larger in size than ε₂ in both, and no such range is 0.05 eV wide. Within that stretch it comes nearest at 1.12 eV, where ε is −1.6 + 30i along a and 1.7 + 22i along c.", "The order of its spins splits polarisations that the structure makes alike, so its contrast between polarisations and any hyperbolic range may owe something to that order, and aren't given as values."]}, "run_times": {"this_property": ["r²SCAN single point with independent-particle optics (8 atoms, 864 k-points, 124 bands, k·p interpolation between the k-points, spin-polarised): 4.6 min on 4 vCPUs (Intel Xeon)."]}}